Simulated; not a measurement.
{"formula": "Ca4NF5", "space_group": "Immm", "property": "Seebeck coefficient against doping and temperature", "of": {"carriers": "holes"}, "method": {"name": "Boltzmann equation at a constant relaxation time, on HSE06's bands with spin–orbit coupling, as our own script fitted them to its levels and r²SCAN's", "program": "The DFT code and BoltzTraP2 26.3.1", "known_error": "In our only tests with gaps over 1 eV in r²SCAN, on three oxides and TiCoSb, whose gaps reach 2.2 eV, it fell short of all 14 measured coefficients, typically by a third."}, "notes": ["BoltzTraP2 interpolated the bands from 137 k-points that symmetry leaves distinct, and misses further points near the edges by about 1 meV.", "Each mass is that of one parabolic band with as many holes and the same conductivity or Seebeck coefficient.", "While one sign of carrier conducts, the coefficient depends on how the relaxation time changes with energy, and not on its length. The second set of values has scattering in proportion to the density of states, which in doped crystals missed measurements by more, nearly always falling short, and sometimes had the wrong sign.", "Doping only moves the Fermi level in the static crystal's bands, which is crude at 10²¹ per cm³. Phonon drag and polarons are left out, and whether the crystal can be so doped or so heated isn't calculated.", "The remaining notes are on the crystal's structure and ground state.", "The gap of a halide in r²SCAN is typically 25 to 35% too narrow, by our tests."], "caution": "Some of these results are doubtful; see the notes after them.", "values": {"net_doping_per_cm3": [1e+18, 1e+19, 1e+20, 1e+21], "seebeck_coefficient_microvolt_per_K": {"300 K": [680, 482, 287, 116], "600 K": [769, 571, 374, 184], "900 K": [807, 609, 411, 215]}, "seebeck_coefficient_with_scattering_by_density_of_states_microvolt_per_K": {"300 K": [626, 428, 234, 60], "600 K": [722, 524, 327, 146], "900 K": [777, 579, 382, 192]}, "seebeck_coefficient_by_axis_microvolt_per_K": {"a": {"300 K": [686, 488, 292, 120], "600 K": [773, 575, 377, 187], "900 K": [808, 610, 411, 214]}, "b": {"300 K": [630, 432, 233, 28], "600 K": [700, 501, 303, 113], "900 K": [788, 590, 394, 219]}, "c": {"300 K": [599, 401, 207, 90], "600 K": [744, 547, 353, 193], "900 K": [849, 651, 455, 277]}}, "conductivity_over_relaxation_time_1e18_per_ohm_m_s": {"300 K": [0.012, 0.12, 1.2, 9.8], "600 K": [0.0088, 0.087, 0.86, 7.7], "900 K": [0.007, 0.07, 0.69, 6.4]}, "conductivity_over_relaxation_time_by_axis_1e18_per_ohm_m_s": {"a": {"300 K": [0.033, 0.33, 3.3, 28], "600 K": [0.025, 0.25, 2.5, 22], "900 K": [0.02, 0.2, 2.0, 19]}, "b": {"300 K": [0.0032, 0.031, 0.3, 1.5], "600 K": [0.0013, 0.013, 0.13, 0.86], "900 K": [0.00085, 0.0085, 0.083, 0.68]}, "c": {"300 K": [0.00017, 0.0017, 0.015, 0.061], "600 K": [7.8e-05, 0.00077, 0.0075, 0.059], "900 K": [6.4e-05, 0.00064, 0.0063, 0.059]}}, "fermi_level_below_the_valence_band_top_eV": {"300 K": [-0.14, -0.08, -0.02, 0.06], "600 K": [-0.35, -0.23, -0.11, 0.02], "900 K": [-0.58, -0.4, -0.22, -0.03]}, "conductivity_mass_in_electron_masses": {"300 K": [2.3, 2.3, 2.4, 2.9], "600 K": [3.2, 3.2, 3.3, 3.6], "900 K": [4.0, 4.0, 4.1, 4.4]}, "seebeck_mass_in_electron_masses": {"300 K": [4.3, 4.3, 4.2, 4.3], "600 K": [4.2, 4.2, 4.2, 4.2], "900 K": [3.8, 3.8, 3.8, 3.6]}, "highest_power_factor_over_relaxation_time_1e10_W_per_m_K2_s": {"300 K": 14, "600 K": 26, "900 K": 30}, "doping_at_that_power_factor_per_cm3": {"300 K": 5e+20, "600 K": 1e+21, "900 K": 1e+21}, "seebeck_coefficient_at_that_power_factor_microvolt_per_K": {"300 K": 157, "600 K": 184, "900 K": 215}, "gap_of_these_bands_eV": 3.56}, "structure": {"cell": {"a": 3.558, "b": 6.419, "c": 13.061}, "sites": [["Ca", "4g", 0, 0.254, 0], ["Ca", "4i", 0, 0, 0.3105], ["N", "2c", 0.5, 0.5, 0], ["F", "2b", 0, 0.5, 0.5], ["F", "8l", 0, 0.2644, 0.175]], "relaxed_in": "r²SCAN", "starting_structure": "a calculated one from the Alexandria database"}, "ground_state": {"method": "r²SCAN", "program": "dft", "energy_above_hull_meV_per_atom": 39, "magnetic_order": "none"}, "notes_on_the_results": {"notes": ["The bands are r²SCAN's, corrected by a fit to HSE06's own levels at 43 k-points. Near the edges the fit misses a point that is left out of it by about 2 meV, on average.", "The bands have a gap of 3.56 eV, against a gap of 2.77 eV in r²SCAN with spin–orbit coupling.", "Within 0.3 eV of their top, the valence bands have maxima at Γ (one valley) and at the zone-boundary point k = (0.5, 0, 0.5) (one valley, 0.11 eV lower). Here k is in the reciprocal axes of the conventional cell. Valleys with a barrier of under 15 meV between them count as one.", "The values without an axis are for grains of all orientations side by side. It can conduct under 5% as well along b and along c as it does at best, so the coefficient there is of little use.", "The highest power factor is sought among the dopings of 10¹⁷ to 10²¹ per cm³ that give the coefficient the carriers' own sign, and leave the Fermi level within 0.5 eV of the gap. At 600 and 900 K it is still rising at one of those limits."]}, "run_times": {"this_property": ["r²SCAN+SOC single point with band energies, 5 runs (10 atoms, 60 k-points): from 6 s (bands at 15 k-points) to 21 s (bands at 69 k-points) on 16 vCPUs, summing to 57 s.", "Gaussian-process model of a hybrid's correction to the bands, 3 runs: 1 to 2 s each on 4 vCPUs (AMD EPYC), summing to 4 s.", "HSE06+SOC single point with band energies, 2 runs (10 atoms, 45 k-points, light settings): 39 s (bands at 18 k-points) and 76 s (bands at 13 k-points) on 16 vCPUs.", "BoltzTraP2, band interpolation and Boltzmann transport (10 atoms, 6 bands, 137 irreducible k-points): 5 s on 4 vCPUs (AMD EPYC).", "BoltzTraP2, band interpolation and search for valleys (10 atoms, 6 bands, 137 irreducible k-points): 3 s on 4 vCPUs (AMD EPYC).", "Together these used 47 vCPU-minutes."]}}